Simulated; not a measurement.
{"formula": "NaLuFeO3", "space_group": "Cmcm", "property": "band gap", "method": {"name": "HSE06, without phonons or spin–orbit coupling", "program": "dft", "known_error": "In our tests on 44 magnetic insulators of 3d metals, HSE06 missed the measured gap, mostly an edge of absorption, by 0.7 eV on average, and was usually too wide."}, "notes": ["Whether the gap is direct is judged in the zone of the magnetic cell, which is twice as large as the crystal's primitive cell and folds its bands.", "The remaining notes are on the crystal's structure and ground state.", "r²SCAN+U can choose the wrong magnetic order, or give one to a crystal that really has none."], "caution": "The crystal's structure or ground state is in some doubt; see the notes after the results.", "values": {"band_gap_eV": 2.4, "gap_type": "indirect", "least_direct_gap_eV": 2.45, "sizes_of_the_largest_moments_within_atomic_spheres_μB": {"Fe": 3.08}}, "structure": {"cell": {"a": 3.441, "b": 12.502, "c": 8.693}, "sites": [["Na", "4c", 0, 0.346, 0.25], ["Lu", "4a", 0, 0, 0], ["Fe", "4c", 0, 0.6019, 0.25], ["O", "4c", 0, 0.9821, 0.25], ["O", "8f", 0, 0.388, 0.5352]], "relaxed_in": "r²SCAN+U (U = 2.5 eV on Fe)", "starting_structure": "a calculated one from the Open Quantum Materials Database"}, "ground_state": {"method": "r²SCAN+U", "program": "dft", "energy_above_hull_meV_per_atom": 236, "band_gap_eV": 1.85, "magnetic_order": "antiferromagnetic"}, "notes_on_the_results": {"notes": ["The remaining notes are on the crystal's structure and ground state.", "The lowest calculated mixture of competing phases rests on the fitted energy of Fe, with which that metal's compounds are usually off by 0.1 eV for each of its atoms, and seldom by over 0.3. Alloys and other metal-rich compounds of Fe are left out in r²SCAN+U, and one of them might lower the mixture."]}, "run_times": {"this_property": ["HSE06 single point with band energies (24 atoms, 20 k-points, bands at 7 k-points, spin-polarised): 93 s on 16 vCPUs (Intel Xeon)."]}}